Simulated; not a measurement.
{"formula": "KTbCu2F8", "space_group": "I422", "property": "effective masses", "method": {"name": "r²SCAN without spin–orbit coupling or phonons, as the bare bands' conductivity masses, averaged over each edge's carriers at 300 K", "program": "Our DFT code and BoltzTraP2 26.3.1"}, "notes": ["A carrier's mass is the harmonic mean over directions.", "The distance to the next band is the least at one k-point, among the states within 0.1 eV of the edge.", "Real 4f levels, which are left out, can lie within the gap, and then take the place of a band edge.", "The moments are held in their order, which a real crystal may have lost at 300 K. Another order, even of nearly the same energy, can halve or double a heavy mass.", "Values are capped at 50 mₑ. A heavier mass is only rough, and the interpolation's noise can make it far too light.", "The remaining notes are on the crystal's structure and ground state.", "Tb is calculated as trivalent, with its 4f electrons held in the core, so their moment and levels are left out. Its PAW file is pslibrary's, regenerated with an added f projector that was set by agreement with VASP.", "Tb's filled 4f level can really lie above the anions' bands, and narrow the gap greatly.", "r²SCAN can choose the wrong magnetic order, or give one to a crystal that really has none."], "caution": "Some of these results are doubtful; see the notes after them.", "structure": {"cell": {"a": 5.652, "c": 10.246}, "sites": [["K", "2a", 0, 0, 0], ["Tb", "2b", 0, 0, 0.5], ["Cu", "4d", 0, 0.5, 0.25], ["F", "16k", 0.144, 0.305, 0.6232]], "relaxed_in": "r²SCAN", "starting_structure": "a calculated one, made by putting other elements into a structure from the Materials Project or the Crystallography Open Database and relaxing it with the learned potential PET-OMat"}, "values": {"electron_mass_mₑ": "over 50", "electron_masses_by_direction_mₑ": {"in the ab plane": "over 50", "along c": "over 50"}, "electron_density_of_states_mass_mₑ": 33, "effective_density_of_conduction_states_at_300_K_per_cm3": 4.7e+21, "distance_to_the_next_conduction_band_of_its_spin_eV": 0.0, "hole_mass_mₑ": "over 50", "hole_masses_by_direction_mₑ": {"in the ab plane": "over 50", "along c": "over 50"}, "hole_density_of_states_mass_mₑ": 24, "effective_density_of_valence_states_at_300_K_per_cm3": 3e+21, "distance_to_the_next_valence_band_of_its_spin_eV": 0.0}, "ground_state": {"method": "r²SCAN", "program": "our DFT code", "energy_above_hull_meV_per_atom": 20, "magnetic_order_without_4f_moments": "antiferromagnetic"}, "notes_on_the_results": {"notes": ["Electrons: 98 mₑ in the ab plane and 230 along c, with a harmonic mean of 120. Their density-of-states mass, with all bands and valleys, is 32.9 mₑ. Two bands of one spin meet at the edge, to within 5 meV.", "Holes: 54 mₑ in the ab plane and 6900 along c, with a harmonic mean of 81. Their density-of-states mass, with all bands and valleys, is 24.1 mₑ. At the edge's own wavevector, the next band of its spin lies 0.07 eV lower. Among the states within 0.1 eV of the edge, that vertical distance falls to zero.", "The gap of these bands, 2.44 eV, is well under HSE06's, 5.58, but HSE06 can overstate the gaps of such compounds, so either may be the nearer.", "The magnetic cell is twice as large as the crystal's primitive cell. That folds the bands, so the next band can be the same one, brought from another wavevector.", "The remaining notes are on the crystal's structure and ground state.", "Without a U, the gap in r²SCAN of a compound with moments on an open d shell can be several times too narrow."], "on_the_method": {"known_error": "We have no test on magnets or on bands as narrow as its electrons' and holes', whose masses depend strongly on the functional, and whose real carriers often hop as small polarons."}}, "run_times": {"this_property": ["Our DFT code, r²SCAN single point with band energies, 5 runs (24 atoms, 128 k-points, spin-polarised): from 24 s (bands at 1 k-point) to 3.7 min (bands at 320 k-points) on 16 vCPUs (Intel Xeon), summing to 8.2 min.", "BoltzTraP2, band interpolation and Boltzmann transport (24 atoms, 20 bands, 30 irreducible k-points): 7 s on 4 vCPUs (AMD EPYC).", "Together these used 2.2 vCPU-hours."]}}